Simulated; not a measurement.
{"formula": "Ag3CuSe2", "space_group": "Ibam", "property": "elastic stiffness", "method": {"name": "r²SCAN, from the stresses under small strains with the atoms relaxed, at 0 K", "program": "dft", "known_error": "In our tests of r²SCAN on semiconductors and insulators without moments, the bulk modulus was typically 6% from the measured one (167 crystals), and the shear modulus 4%, mostly too high (57)."}, "notes": ["The remaining notes are on the crystal's structure and ground state.", "r²SCAN puts Cu's and Ag's filled d levels too high, so such a compound's gap is typically 0.6 to 1.1 eV too narrow, and can close."], "caution": "Some of these results are doubtful; see the notes after them.", "structure": {"cell": {"a": 4.735, "b": 12.921, "c": 7.988}, "sites": [["Ag", "4a", 0, 0, 0.25], ["Ag", "8g", 0, 0.3359, 0.25], ["Cu", "4d", 0.5, 0, 0], ["Se", "8j", 0.1733, 0.1365, 0]], "relaxed_in": "r²SCAN", "starting_structure": "a calculated one from the Alexandria database"}, "values": {"bulk_modulus_GPa": null, "shear_modulus_GPa": null, "young_modulus_GPa": null, "poisson_ratio": null, "elastically_stable": null, "elastic_constants_GPa": null, "density_g_per_cm3": 7.41}, "measured": ["Measured on Ag1.5Cu0.5Se (alloy, fcc, Fm-3m): density 7.9 g/cm³ (573 K, X-ray diffraction).", "Measured on Ag1.5Cu0.5Se (alloy, fcc, Fm-3m): density 7.95 g/cm³ (523 K, X-ray diffraction)."], "ground_state": {"method": "r²SCAN", "program": "dft", "energy_above_hull_meV_per_atom": 44, "magnetic_order": "none"}, "notes_on_the_results": {"notes": ["A strain of about 1% moves atoms by up to 0.43 Å, too far for the stresses to be taken as linear in it, so there are no reliable elastic constants. The crystal is very soft along that motion, or unstable. Atoms of the site Ag1, counting that element's sites in the structure's order, move furthest, one of them roughly along a, under the strain ε₁ = +1%, ε₄ = +1.5% (x along a and y in the plane of a and b).", "A linear fit to the stresses all the same gives, in GPa, C₁₁ = 18.0, C₁₂ = 33.8, C₁₃ = 44.6, C₂₂ = 48.1, C₂₃ = 20.9, C₃₃ = 86.0, C₄₄ = −6.2, C₅₅ = 1.3, C₆₆ = 17.8 (atoms relaxed under strains of about 1%, x along a and y in the plane of a and b). By those the crystal would be mechanically unstable, but such a fit can't show that it is. These numbers may be far off, and don't count as results.", "The remaining notes are on the crystal's structure and ground state.", "Another structure of this formula, one built by analogy with a form of Ag₃AuSe₂, in space group I4_132, lies 39 meV per atom below the crystal."]}, "run_times": {"this_property": ["r²SCAN relaxation in a fixed cell for the elastic constants, 6 runs (12 atoms, 288 k-points): from 46 s (5 steps) to 8.1 min (11 steps) on 16 vCPUs (Intel Xeon), summing to 21 min."]}}